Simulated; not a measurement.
{"material": "amorphous Si₃₇Ge₈Se₅₅", "family": "selector and phase-change alloys", "design": {"base": "Se", "second": "Ge", "second_percent": 8, "third": "Si", "third_percent": 37, "fourth": null, "fourth_percent": 0}, "nominal_atomic_percent": {"Ge": 8.0, "Se": 55.0, "Si": 37.0}, "method": "One cell of this glass, which learned potentials quenched from the melt and DFT then relaxed. One cell's values scatter about the glass's. The melts were cooled under a load, which was chosen to bring six trial glasses near their measured densities. So fast a quench leaves more disorder than a real glass has, and the composition may really crystallise or unmix. VASP then calculated the cells in r²SCAN+rVV10 at one k-point, without spin. A cell counts as relaxed if no force is over 0.15 eV/Å. A learned potential proposes how the ions follow a strain or a field, and directions in which it slides are pinned. That can leave one cell's modulus a fifth too high. The moduli are Voigt's averages, an upper bound. Neighbours are counted within 0.4 Å of the sum of their covalent radii but not across four-membered rings, and their means are over the atoms. The mean bond length averages each kind of bond's median. The formation energy is from the elements' crystals and molecules, whose runs had their own cutoff and k-meshes, with no correction. The electrons' responses are plain r²SCAN's. The spectrum is of independent electrons on a finer mesh, with the empty bands raised by HSE06's shift. Tauc's line is fitted where α is 100,000 to 400,000 per cm. The index is at 1550 nm, from that spectrum alone. The index leaves out the defects' absorption, below the Tauc gap or under 0.25 eV in r²SCAN. A nearly gapless cell's index can be a fifth from the others'.", "check_against_measurements": {"summary": "Against measurements on chalcogenide films and glasses, this method's mean error, and its root-mean-square error in a change, were: density 3% low and 4% (32 cases, and 1 with no value); Young's modulus 14% low and 20% (32 cases); index 7% high and 11% (18 cases); dielectric constant κ 4% high and 24% (8 cases, and 2 with no value); Tauc gap 22% low and 29% (27 cases). Over amorphous materials of all sorts, they were 1% high and 2% for 50 bond lengths, and 1% high and 13% for 53 coordination numbers. Between like materials the Tauc gap did no better than predicting no change. There were too few cases to judge dielectric constant κ. No formation energy or thermal conductivity was compared.", "properties": {"density": {"bar": "met", "least_change_taken_as_resolved": "10%"}, "Young's modulus": {"bar": "missed, with an error in a change of 20%, against a bar of 13% and 44% for predicting no change", "least_change_taken_as_resolved": "22%"}, "refractive index": {"bar": "missed, with an error in a change of 11%, against a bar of 3.5% and 22% for predicting no change", "least_change_taken_as_resolved": "13%"}, "mean bond length": {"bar": "missed, with an error in a change of 2.7% among films, against a bar of 2% and 22% for predicting no change", "least_change_taken_as_resolved": "4%"}, "mean coordination number": {"bar": "missed, with an error in a change of 13% (15% among films), against a bar of 10% and 69% for predicting no change", "least_change_taken_as_resolved": "17%"}}, "failed": {"Tauc gap, between like materials": "an error in a change of 29%, against a bar of 9% and 24% for predicting no change"}}, "atoms_in_the_cell": {"Ge": 8, "Se": 55, "Si": 37}, "density_g_per_cm3": 3.442, "youngs_modulus_gpa": 23.609, "mean_coordination": 2.86, "mean_bond_length_angstrom": 2.34, "formation_energy_ev_per_atom": -0.267, "static_dielectric_constant": 8.376, "refractive_index": 2.482, "tauc_gap_ev": 1.762, "bulk_modulus_gpa": 17.422, "shear_modulus_gpa": 9.265, "electronic_dielectric_constant": 6.017, "hse06_gap_between_levels_at_gamma_ev": 1.3, "failures": [], "structure_from_the_learned_potential": {"cubic_cell_side_angstrom": 14.207, "positions_angstrom": {"Ge": [[13.067, 9.395, 0.431], [2.966, 5.31, 13.944], [9.874, 11.757, 1.33], [1.398, 12.155, 7.584], [2.859, 9.549, 1.599], [11.448, 0.225, 9.164], [1.17, 10.363, 0.04], [1.26, 4.0, 12.582]], "Se": [[10.401, 9.202, 9.859], [2.627, 12.364, 9.845], [0.913, 6.198, 6.051], [9.544, 9.441, 1.288], [12.215, 7.411, 7.041], [8.829, 12.053, 11.762], [5.187, 4.341, 13.607], [3.828, 4.915, 7.362], [3.768, 11.75, 5.51], [7.766, 12.937, 0.641], [2.428, 0.272, 3.08], [12.094, 11.132, 6.992], [3.182, 2.857, 10.317], [9.975, 12.621, 3.523], [6.288, 9.905, 12.809], [1.295, 1.575, 12.967], [6.57, 7.386, 8.389], [1.507, 12.773, 13.852], [12.284, 12.499, 10.533], [2.43, 9.222, 12.464], [12.966, 5.403, 3.062], [4.757, 3.283, 3.619], [10.53, 4.336, 4.997], [14.094, 0.748, 8.339], [13.231, 14.201, 2.298], [9.112, 9.127, 6.319], [6.104, 10.779, 9.23], [6.581, 3.635, 9.361], [13.069, 10.18, 2.821], [12.437, 3.789, 7.818], [11.284, 0.736, 5.847], [6.832, 10.112, 4.135], [6.062, 14.143, 10.214], [7.616, 2.427, 5.813], [4.106, 1.223, 6.607], [3.203, 8.541, 7.961], [14.117, 9.407, 9.719], [9.525, 5.633, 8.192], [8.137, 6.029, 11.669], [8.071, 3.753, 2.301], [6.672, 7.365, 1.543], [0.277, 7.269, 0.46], [0.381, 2.316, 4.973], [11.577, 12.402, 13.991], [2.52, 5.795, 3.182], [13.131, 4.04, 13.794], [9.268, 12.585, 8.398], [0.993, 6.171, 9.727], [10.217, 1.765, 0.401], [2.499, 9.283, 3.932], [4.398, 6.481, 10.716], [7.09, 13.19, 6.261], [7.37, 6.245, 4.922], [4.461, 0.999, 0.422], [12.027, 2.137, 11.113]], "Si": [[4.698, 12.622, 9.057], [6.286, 10.996, 0.593], [5.606, 1.651, 4.932], [4.873, 13.276, 6.829], [1.197, 9.626, 7.777], [7.489, 12.421, 9.927], [4.301, 11.484, 1.659], [13.598, 11.397, 8.784], [10.997, 9.218, 7.596], [13.266, 1.77, 13.116], [9.278, 1.827, 2.525], [4.518, 4.539, 9.494], [8.232, 13.948, 2.831], [3.417, 2.131, 2.173], [2.265, 6.486, 7.801], [10.25, 11.422, 10.11], [3.119, 13.433, 1.12], [12.021, 0.372, 0.425], [8.303, 4.2, 4.543], [13.581, 2.72, 9.446], [7.625, 5.683, 9.467], [5.591, 7.914, 13.781], [6.345, 13.77, 4.154], [14.172, 8.297, 6.211], [5.947, 6.108, 12.364], [2.15, 4.125, 1.669], [8.268, 7.065, 6.911], [5.232, 11.754, 3.763], [13.993, 3.831, 1.796], [0.248, 8.78, 3.908], [1.172, 3.987, 10.233], [3.255, 7.858, 14.1], [0.494, 6.825, 2.674], [7.334, 9.491, 2.005], [13.151, 2.118, 3.153], [10.999, 2.28, 4.11], [13.061, 1.934, 6.599]]}}, "structure_relaxed_by_dft": {"cubic_cell_side_angstrom": 14.223, "positions_angstrom": {"Ge": [[13.043, 9.593, 0.397], [2.953, 5.393, 14.02], [9.716, 11.105, 1.13], [1.338, 12.188, 7.559], [2.878, 9.613, 1.598], [11.538, 0.288, 9.153], [1.18, 10.487, 0.045], [1.185, 4.154, 12.644]], "Se": [[10.397, 9.283, 9.856], [2.579, 12.365, 9.783], [0.9, 6.228, 6.008], [9.618, 8.856, 2.318], [12.25, 7.431, 7.108], [8.907, 12.117, 11.858], [5.174, 4.406, 13.616], [3.875, 5.01, 7.332], [3.696, 11.866, 5.559], [7.424, 13.214, 0.544], [2.527, 0.233, 3.088], [12.055, 11.157, 6.912], [3.171, 2.927, 10.264], [9.826, 12.338, 3.314], [6.507, 9.932, 13.019], [1.312, 1.71, 12.906], [6.582, 7.429, 8.335], [1.657, 12.834, 13.84], [12.375, 12.518, 10.494], [2.426, 9.291, 12.47], [12.962, 5.441, 3.052], [4.758, 3.279, 3.647], [10.564, 4.243, 4.978], [14.183, 0.757, 8.314], [13.275, 14.197, 2.259], [9.13, 9.132, 6.261], [6.112, 10.811, 9.311], [6.557, 3.689, 9.391], [13.122, 10.311, 2.823], [12.474, 3.741, 7.769], [11.369, 0.629, 5.765], [6.491, 9.908, 4.35], [5.99, 14.125, 10.36], [7.629, 2.395, 5.837], [4.177, 1.257, 6.634], [3.168, 8.614, 7.934], [14.105, 9.45, 9.711], [9.529, 5.639, 8.168], [8.141, 6.12, 11.631], [8.111, 3.658, 2.295], [6.368, 7.37, 1.683], [0.209, 7.359, 0.406], [0.395, 2.3, 4.914], [11.757, 12.415, 13.871], [2.484, 5.881, 3.127], [13.112, 4.07, 13.802], [9.249, 12.693, 8.484], [1.02, 6.212, 9.695], [10.34, 1.775, 0.388], [2.498, 9.301, 3.946], [4.418, 6.578, 10.731], [7.108, 13.172, 6.266], [7.421, 6.198, 4.883], [4.438, 1.102, 0.39], [12.052, 2.159, 11.097]], "Si": [[4.699, 12.638, 9.097], [6.56, 11.025, 0.828], [5.644, 1.598, 4.898], [4.902, 13.315, 6.874], [1.144, 9.653, 7.738], [7.493, 12.455, 10.056], [4.421, 11.446, 1.688], [13.554, 11.397, 8.706], [10.974, 9.247, 7.588], [13.296, 1.781, 13.136], [9.305, 1.69, 2.456], [4.505, 4.632, 9.492], [8.25, 13.792, 2.659], [3.417, 2.135, 2.185], [2.263, 6.534, 7.75], [10.269, 11.514, 10.151], [3.268, 13.439, 1.113], [12.087, 0.26, 0.34], [8.33, 4.124, 4.532], [13.631, 2.742, 9.445], [7.619, 5.735, 9.442], [5.617, 7.975, 13.842], [6.43, 13.733, 4.128], [14.155, 8.32, 6.167], [5.965, 6.183, 12.392], [2.133, 4.122, 1.694], [8.287, 7.072, 6.863], [5.206, 11.745, 3.84], [13.981, 3.847, 1.813], [0.24, 8.841, 3.859], [1.166, 4.054, 10.283], [3.281, 7.948, 14.088], [0.446, 6.892, 2.603], [7.427, 9.338, 2.315], [13.159, 2.073, 3.11], [11.006, 2.191, 4.063], [13.107, 1.883, 6.549]]}}, "run_times": ["melt and quench on a learned NEP in LAMMPS, and an anneal on PET-MAD-S 1.6, 6 runs (100 atoms): 1,451 to 1,499 s each on 4 vCPUs (AMD EPYC).", "r²SCAN+rVV10 relaxation in VASP, 6 runs (100 atoms): 533 to 1,262 s each on 16 vCPUs (AMD EPYC).", "r²SCAN response to a field in VASP, 4 runs (100 atoms): 797 to 1,619 s each on 16 vCPUs (AMD EPYC, Intel Xeon).", "r²SCAN+rVV10 force constants in VASP, 4 runs (100 atoms): 374 to 1,028 s each on 16 vCPUs (AMD EPYC, Intel Xeon).", "r²SCAN+rVV10 elastic constants in VASP, 6 runs (100 atoms): 660 to 1,510 s each on 16 vCPUs (AMD EPYC, Intel Xeon).", "HSE06 levels in VASP, 4 runs (100 atoms): 98 to 235 s each on 16 vCPUs (AMD EPYC, Intel Xeon).", "r²SCAN optical spectrum in VASP, 4 runs (100 atoms): 306 to 551 s each on 16 vCPUs (AMD EPYC, Intel Xeon)."]}